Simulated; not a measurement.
{"subject": "A step of wet etching: the Si–O bond of SiF₃–OSi(OH)₂F, attacked in water by H₃O⁺ (hydrolysis), with 3 further water molecules", "context": "The cluster is a free molecule that stands for one site of SiO₂, with no lattice to hold it. The etchant is met in acid baths. Clusters and etchants are crossed systematically, so this needn't be a workable etch, and one step's rate isn't a film's etch rate.", "cluster_smiles": "O[Si](O)(F)[O:2][Si:1](F)(F)F", "etchant_smiles": "[OH3+:3]", "numbered_atoms": "1 is the centre, 2 leaves it, and 3 or an atom like it attacks. Protons on N, O, S and halogens are free to move, so the names are of the starting forms.", "total_charge": 1, "method": {"search": "A learned potential (OrbMol-v2), with a correction for the solvent that we fitted to DFT, searched at random for the complexes, intermediates and saddles, with protons passing directly or by way of the other molecules. It kept only paths on which the named etchant breaks the named bond, though a water may bind the centre too, and which leave the cluster's other bonds whole. So an attack by another of the molecules, on another bond or on a capping group may be faster. Most of that search ran on a quicker network that we taught to copy the potential, which then refined the lowest. All structures are closed shells, so no path by way of radicals, or of the solid's own electrons and holes, was searched.", "structures_and_vibrations": "B3LYP-D4 in PySCF, in a C-PCM continuum of water with SMD's radii (but at least 2 Å for metals), then converged the lowest candidates, followed each saddle downhill to both its ends by relaxations in short steps, and gave the vibrations, by differences of its forces. Its basis is def2-SVP on H to F, and def2-TZVP on heavier atoms without the main groups' f functions, with diffuse functions on N, chalcogens and halogens. Every structure, vibration and energy here is from DFT or beyond. ", "energies": "Final energies are single points by PySCF, in the def2-TZVPD basis with density fitting, in SMD's continuum of water at 25 °C, with SMD18's radii for Br and I and at least 2 Å for each metal. Elements past Kr have def2's scalar-relativistic core potentials, and there is no other relativity, no spin–orbit coupling and no counterpoise correction. The second continuum is C-PCM, with 1.2 times the van der Waals radii (1.32 Å for H, and at least 2.4 Å for metals) and no surface tensions. The values in a vacuum are on the same structures. There most ions with two or more negative charges don't bind their last electrons, which only the basis holds in. CCSD(T) is a composite estimate of its basis limit in a vacuum, with ωB97M-V's solvation energy added: Hartree–Fock in quadruple zeta, MP2's correlation extrapolated from triple and quadruple zeta (both by PySCF), and Psi4's DLPNO-CCSD(T) less its local MP2 in triple zeta, with its normal cut-offs, but for a tight one on pairs and looser ones on triples. The bases are jun-cc-pV(n+d)Z for H, B to F and Al to Cl, cc-pwCVnZ for the d block, and aug-cc-pwCVnZ less its highest diffuse shell for the heavier p block, with core potentials from Cu on. The d block's outer cores and the heavier p block's d shells are correlated, and other cores are frozen. On 14 small reactions of ours, the local approximation was 0.014 eV (0.6% of their mean size) from canonical CCSD(T) on average, and at most 0.04 eV (3%), and bound every complex a little too weakly.", "charges_and_bond_orders": "Charges, Wiberg's bond orders (both in intrinsic atomic orbitals) and frontier levels are ωB97M-V's in SMD. Atoms are numbered by their lines in that point's own structure, and angles are in degrees.", "free_energies": "A free energy adds to each method's energy the zero-point and thermal terms of a rigid rotor and harmonic oscillator, with Grimme's free-rotor entropy for soft modes, at 1 mol/L. Each state is the lowest arrangement that was found for it, with no symmetry number or entropy of conformers, so values are for one bond. Changes of conformer and of hydrogen bonds, the moves of protons away from an intermediate's centre or within the reactants' and products' complexes, and a metal's uptake of water are all taken to be fast.", "barriers_and_rates": "The barrier is the largest rise in free energy along the path, from the separate reactants, their complex, or any intermediate that is reached before that rise's top. B3LYP-D4, with estimated thermal terms, judges which minima off the path are so reached. But where such a minimum seemed deep enough to raise the barrier, and its way in lay within about 30 kJ/mol of that top, ωB97M-V at 25 °C settles it for all methods. Every method's barrier is along the path that is lowest by ωB97M-V, which needn't be its own lowest. Rates are Eyring's, with no tunnelling or recrossing. The continuum is that of pure water at 25 °C at every temperature, which is a rough stand-in for a hot or concentrated bath, and its own entropy is counted in the energy. Bringing molecules together costs a gas's entropy here, so a barrier from the separate reactants probably grows too fast with temperature, by roughly 15 kJ/mol in 100 K, and these rates give no reliable activation energy."}, "known_errors": "These calculations missed their check against measurements, in every method. On 31 measured rates of molecules in water, ωB97M-V's barriers are 13 kJ/mol (17%) off on average, which is over a hundredfold in rate. It orders 49 of 53 clearly different pairs of molecules' rates rightly, but its differences are about as far off as the measured ones are large. Against 19 etch rates of Si, Ge and their compounds, each taken as one site's barrier, it's 27 kJ/mol (30%) off, and orders only 16 of 21 clear pairs rightly, so it doesn't predict selectivities. Its 22 activation energies are 30 kJ/mol (51%) too low on average. No molecule tested an oxidation, fluoride's attack on Si, or any bond of Si or Ge but Si–O, and nothing tested HfO₂, ZrO₂, a low-k film or any III–V compound but AlN. For Si–O bonds, ωB97M-V's barriers are 13 kJ/mol (19%) too high on average for four methylsiloxanes with H₃O⁺ and OH⁻, but 30 (30%) too low against six etch rates of silica. H₃O⁺ has to stay beside the bond, and one of its own few waters attacks, so its barrier is probably higher than in a bath. Water's own path also runs in such a bath, so a barrier above water's doesn't mean that this etchant slows the step. In our own tests, three new searches in place of the one, with an earlier and less thorough way of following them up, moved 102 barriers by 4 kJ/mol (6%) on average, 13 of them by over 10, and by at most 26. Converging and vibrating the structures again in a triple-zeta basis on every atom moved 21 smaller cases' barriers by 1.2 kJ/mol (1.4%) on average, and by at most 4. The forces leave out the grid's response. Adding it, on a finer grid, moved 34 structures' free energies by 0.3 kJ/mol on average (0.4% of a typical barrier), and by at most 3.", "separate_reactants": {"about": "The zero of every level is the cluster alone at 1 mol/L, and the etchant together with its waters at 1 mol/L, each in the continuum.", "cluster": {"centre": "Si6", "centre's_charge": 2.17, "centre's_neighbours": [{"atoms": "Si6–O5", "group": "O(Si), which leaves", "length_ang": 1.58, "bond_order": 0.77, "charge": -1.03, "hydrogen_bonds_accepted": 0}, {"atoms": "Si6–F7", "group": "F", "length_ang": 1.582, "bond_order": 0.67, "charge": -0.56, "hydrogen_bonds_accepted": 0, "angle_from_the_leaving_atom": 112}, {"atoms": "Si6–F8", "group": "F", "length_ang": 1.582, "bond_order": 0.67, "charge": -0.56, "hydrogen_bonds_accepted": 0, "angle_from_the_leaving_atom": 112}, {"atoms": "Si6–F9", "group": "F", "length_ang": 1.581, "bond_order": 0.67, "charge": -0.56, "hydrogen_bonds_accepted": 0, "angle_from_the_leaving_atom": 111}], "highest_filled_eV": -12.473, "lowest_empty_eV": 0.453, "imaginary_modes_counted_as_real_per_cm": ["12i"]}, "etchant_with_its_waters": {"molecules": "H₃O⁺ + 3 H₂O", "highest_filled_eV": -12.24, "imaginary_modes_counted_as_real_per_cm": ["30i"]}}, "mechanism": "associative: the centre takes a new group, and the bond breaks afterwards", "lowest_path_found": [{"point": "the reactants' complex", "molecules": "Si₂H₂O₃F₄ + H₃O⁺ + 3 H₂O", "energy_without_thermal_terms_by_ωB97M-V_kJ_per_mol": -44.5, "centre": "Si6", "centre's_charge": 2.14, "centre's_neighbours": [{"atoms": "Si6–O5", "group": "O(Si), which leaves", "length_ang": 1.578, "bond_order": 0.78, "charge": -1.02, "hydrogen_bonds_accepted": 0}, {"atoms": "Si6–F7", "group": "F", "length_ang": 1.584, "bond_order": 0.66, "charge": -0.56, "hydrogen_bonds_accepted": 0, "angle_from_the_leaving_atom": 114}, {"atoms": "Si6–F8", "group": "F", "length_ang": 1.59, "bond_order": 0.65, "charge": -0.57, "hydrogen_bonds_accepted": 0, "angle_from_the_leaving_atom": 109}, {"atoms": "Si6–F9", "group": "F", "length_ang": 1.582, "bond_order": 0.67, "charge": -0.56, "hydrogen_bonds_accepted": 0, "angle_from_the_leaving_atom": 113}]}, {"point": "saddle 1", "what": "Between the two ends of its descents, Si6–O10 forms and H19 moves from O11 to O12.", "unstable_mode_per_cm": "156i", "that_mode_mostly_changes": ["Si6–O10"], "free_energy_at_25_C_kJ_per_mol": {"ωB97M-V": 55.2, "PBE0-D3(BJ)": 53.2, "r²SCAN-D4": 48.8, "LC-ωPBE-D3(BJ)": 57.3, "ωB97M-V in C-PCM": 64.6}, "energy_without_thermal_terms_by_ωB97M-V_kJ_per_mol": -23.7, "centre": "Si6", "centre's_charge": 2.09, "centre's_neighbours": [{"atoms": "Si6–O5", "group": "O(Si), which leaves", "length_ang": 1.603, "bond_order": 0.72, "charge": -1.02, "hydrogen_bonds_accepted": 0}, {"atoms": "Si6–F7", "group": "F", "length_ang": 1.599, "bond_order": 0.64, "charge": -0.57, "hydrogen_bonds_accepted": 0, "angle_from_the_leaving_atom": 119}, {"atoms": "Si6–F8", "group": "F", "length_ang": 1.597, "bond_order": 0.64, "charge": -0.57, "hydrogen_bonds_accepted": 0, "angle_from_the_leaving_atom": 119}, {"atoms": "Si6–F9", "group": "F", "length_ang": 1.625, "bond_order": 0.6, "charge": -0.6, "hydrogen_bonds_accepted": 0, "angle_from_the_leaving_atom": 100}, {"atoms": "Si6–O10", "group": "OH₂", "length_ang": 2.194, "bond_order": 0.25, "charge": -0.69, "hydrogen_bonds_accepted": 1, "angle_from_the_leaving_atom": 84}], "other_changing_bonds": [{"atoms": "O11–H19", "length_ang": 1.342, "bond_order": 0.31}, {"atoms": "O12–H19", "length_ang": 1.106, "bond_order": 0.53}]}, {"point": "intermediate 1", "what": "an adduct", "molecules": "Si₂H₄O₄F₄ + H₃O⁺ + 2 H₂O", "free_energy_at_25_C_kJ_per_mol": {"ωB97M-V": 39.2, "PBE0-D3(BJ)": 39.6, "r²SCAN-D4": 36.6, "LC-ωPBE-D3(BJ)": 40.3, "ωB97M-V in C-PCM": 54.5}, "centre": "Si6", "centre's_charge": 2.06, "centre's_neighbours": [{"atoms": "Si6–O5", "group": "O(Si), which leaves", "length_ang": 1.635, "bond_order": 0.67, "charge": -1.03, "hydrogen_bonds_accepted": 0}, {"atoms": "Si6–F7", "group": "F", "length_ang": 1.66, "bond_order": 0.56, "charge": -0.62, "hydrogen_bonds_accepted": 0, "angle_from_the_leaving_atom": 96}, {"atoms": "Si6–F8", "group": "F", "length_ang": 1.618, "bond_order": 0.61, "charge": -0.59, "hydrogen_bonds_accepted": 0, "angle_from_the_leaving_atom": 119}, {"atoms": "Si6–F9", "group": "F", "length_ang": 1.618, "bond_order": 0.62, "charge": -0.59, "hydrogen_bonds_accepted": 0, "angle_from_the_leaving_atom": 118}, {"atoms": "Si6–O12", "group": "OH₂", "length_ang": 1.883, "bond_order": 0.41, "charge": -0.7, "hydrogen_bonds_accepted": 0, "angle_from_the_leaving_atom": 89}]}, {"point": "saddle 2", "what": "Between the two ends of its descents, H17 moves from O10 to O11 and H22 moves from O12 to O13.", "unstable_mode_per_cm": "352i", "that_mode_mostly_changes": ["O12–H22", "O13–H22"], "free_energy_at_25_C_kJ_per_mol": {"ωB97M-V": 60.3, "PBE0-D3(BJ)": 53.0, "r²SCAN-D4": 47.0, "LC-ωPBE-D3(BJ)": 55.1, "ωB97M-V in C-PCM": 76.1}, "energy_without_thermal_terms_by_ωB97M-V_kJ_per_mol": -12.3, "centre": "Si6", "centre's_charge": 2.05, "centre's_neighbours": [{"atoms": "Si6–O5", "group": "O(Si), which leaves", "length_ang": 1.636, "bond_order": 0.66, "charge": -1.02, "hydrogen_bonds_accepted": 0}, {"atoms": "Si6–F7", "group": "F", "length_ang": 1.625, "bond_order": 0.61, "charge": -0.59, "hydrogen_bonds_accepted": 0, "angle_from_the_leaving_atom": 121}, {"atoms": "Si6–F8", "group": "F", "length_ang": 1.665, "bond_order": 0.56, "charge": -0.63, "hydrogen_bonds_accepted": 0, "angle_from_the_leaving_atom": 94}, {"atoms": "Si6–F9", "group": "F", "length_ang": 1.624, "bond_order": 0.61, "charge": -0.59, "hydrogen_bonds_accepted": 0, "angle_from_the_leaving_atom": 121}, {"atoms": "Si6–O12", "group": "OH", "length_ang": 1.849, "bond_order": 0.45, "charge": -0.75, "hydrogen_bonds_accepted": 2, "angle_from_the_leaving_atom": 87}], "other_changing_bonds": [{"atoms": "O10–H17", "length_ang": 1.371, "bond_order": 0.28}, {"atoms": "O11–H17", "length_ang": 1.09, "bond_order": 0.55}, {"atoms": "O12–H22", "length_ang": 1.273, "bond_order": 0.36}, {"atoms": "O13–H22", "length_ang": 1.156, "bond_order": 0.47}]}, {"point": "intermediate 2", "what": "an adduct", "molecules": "Si₂H₃O₄F₄⁻ + 2 H₃O⁺ + H₂O", "free_energy_at_25_C_kJ_per_mol": {"ωB97M-V": 55.0, "PBE0-D3(BJ)": 53.0, "r²SCAN-D4": 47.2, "LC-ωPBE-D3(BJ)": 54.8, "ωB97M-V in C-PCM": 79.1}, "energy_without_thermal_terms_by_ωB97M-V_kJ_per_mol": -32.6, "centre": "Si6", "centre's_charge": 2.02, "centre's_neighbours": [{"atoms": "Si6–O5", "group": "O(Si), which leaves", "length_ang": 1.657, "bond_order": 0.66, "charge": -1.02, "hydrogen_bonds_accepted": 0}, {"atoms": "Si6–F7", "group": "F", "length_ang": 1.728, "bond_order": 0.46, "charge": -0.59, "hydrogen_bonds_accepted": 1, "angle_from_the_leaving_atom": 89}, {"atoms": "Si6–F8", "group": "F", "length_ang": 1.695, "bond_order": 0.52, "charge": -0.63, "hydrogen_bonds_accepted": 0, "angle_from_the_leaving_atom": 93}, {"atoms": "Si6–F9", "group": "F", "length_ang": 1.625, "bond_order": 0.62, "charge": -0.59, "hydrogen_bonds_accepted": 0, "angle_from_the_leaving_atom": 119}, {"atoms": "Si6–O12", "group": "OH", "length_ang": 1.682, "bond_order": 0.66, "charge": -0.84, "hydrogen_bonds_accepted": 1, "angle_from_the_leaving_atom": 120}]}, {"point": "saddle 3", "what": "Between the two ends of its descents, H16 moves from O13 to O5.", "unstable_mode_per_cm": "455i", "that_mode_mostly_changes": ["O5–H16", "O13–H16"], "free_energy_at_25_C_kJ_per_mol": {"ωB97M-V": 63.7, "PBE0-D3(BJ)": 62.2, "r²SCAN-D4": 54.0, "LC-ωPBE-D3(BJ)": 61.7, "ωB97M-V in C-PCM": 89.2}, "energy_without_thermal_terms_by_ωB97M-V_kJ_per_mol": -8.7, "note": "By ωB97M-V, with the thermal terms, it lies under a neighbouring minimum, and so is no barrier from that side.", "centre": "Si6", "centre's_charge": 2.04, "centre's_neighbours": [{"atoms": "Si6–O5", "group": "O(Si), which leaves", "length_ang": 1.832, "bond_order": 0.44, "charge": -0.92, "hydrogen_bonds_accepted": 1}, {"atoms": "Si6–F7", "group": "F", "length_ang": 1.624, "bond_order": 0.6, "charge": -0.58, "hydrogen_bonds_accepted": 0, "angle_from_the_leaving_atom": 88}, {"atoms": "Si6–F8", "group": "F", "length_ang": 1.666, "bond_order": 0.56, "charge": -0.62, "hydrogen_bonds_accepted": 0, "angle_from_the_leaving_atom": 179}, {"atoms": "Si6–F9", "group": "F", "length_ang": 1.62, "bond_order": 0.61, "charge": -0.59, "hydrogen_bonds_accepted": 0, "angle_from_the_leaving_atom": 88}, {"atoms": "Si6–O11", "group": "OH", "length_ang": 1.667, "bond_order": 0.68, "charge": -0.84, "hydrogen_bonds_accepted": 1, "angle_from_the_leaving_atom": 88}], "other_changing_bonds": [{"atoms": "O5–H16", "length_ang": 1.21, "bond_order": 0.4}, {"atoms": "O13–H16", "length_ang": 1.208, "bond_order": 0.41}]}, {"point": "intermediate 3", "what": "an adduct", "molecules": "Si₂H₄O₄F₄ + H₃O⁺ + 2 H₂O", "free_energy_at_25_C_kJ_per_mol": {"ωB97M-V": 63.8, "PBE0-D3(BJ)": 65.1, "r²SCAN-D4": 59.7, "LC-ωPBE-D3(BJ)": 66.4, "ωB97M-V in C-PCM": 84.3}, "energy_without_thermal_terms_by_ωB97M-V_kJ_per_mol": -21.1, "centre": "Si6", "centre's_charge": 2.06, "centre's_neighbours": [{"atoms": "Si6–O5", "group": "OH(Si), which leaves", "length_ang": 1.916, "bond_order": 0.37, "charge": -0.85, "hydrogen_bonds_accepted": 0}, {"atoms": "Si6–F7", "group": "F", "length_ang": 1.62, "bond_order": 0.6, "charge": -0.57, "hydrogen_bonds_accepted": 0, "angle_from_the_leaving_atom": 84}, {"atoms": "Si6–F8", "group": "F", "length_ang": 1.649, "bond_order": 0.58, "charge": -0.61, "hydrogen_bonds_accepted": 0, "angle_from_the_leaving_atom": 177}, {"atoms": "Si6–F9", "group": "F", "length_ang": 1.611, "bond_order": 0.63, "charge": -0.58, "hydrogen_bonds_accepted": 0, "angle_from_the_leaving_atom": 86}, {"atoms": "Si6–O11", "group": "OH", "length_ang": 1.652, "bond_order": 0.71, "charge": -0.85, "hydrogen_bonds_accepted": 1, "angle_from_the_leaving_atom": 87}]}, {"point": "saddle 4", "what": "Between the two ends of its descents, Si6–O5 breaks.", "unstable_mode_per_cm": "35i", "that_mode_mostly_changes": ["O5–Si6"], "free_energy_at_25_C_kJ_per_mol": {"ωB97M-V": 67.1, "PBE0-D3(BJ)": 68.0, "r²SCAN-D4": 62.3, "LC-ωPBE-D3(BJ)": 72.4, "ωB97M-V in C-PCM": 73.8}, "energy_without_thermal_terms_by_ωB97M-V_kJ_per_mol": -7.8, "centre": "Si6", "centre's_charge": 2.11, "centre's_neighbours": [{"atoms": "Si6–O5", "group": "OH(Si), which leaves", "length_ang": 2.423, "bond_order": 0.15, "charge": -0.89, "hydrogen_bonds_accepted": 0}, {"atoms": "Si6–F7", "group": "F", "length_ang": 1.59, "bond_order": 0.65, "charge": -0.56, "hydrogen_bonds_accepted": 0, "angle_from_the_leaving_atom": 77}, {"atoms": "Si6–F8", "group": "F", "length_ang": 1.607, "bond_order": 0.63, "charge": -0.58, "hydrogen_bonds_accepted": 0, "angle_from_the_leaving_atom": 176}, {"atoms": "Si6–F9", "group": "F", "length_ang": 1.586, "bond_order": 0.66, "charge": -0.56, "hydrogen_bonds_accepted": 0, "angle_from_the_leaving_atom": 78}, {"atoms": "Si6–O11", "group": "OH", "length_ang": 1.623, "bond_order": 0.75, "charge": -0.87, "hydrogen_bonds_accepted": 1, "angle_from_the_leaving_atom": 80}]}, {"point": "the products' complex", "molecules": "SiH₃O₃F + SiHOF₃ + H₃O⁺ + 2 H₂O", "energy_without_thermal_terms_by_ωB97M-V_kJ_per_mol": -22.9, "centre": "Si6", "centre's_charge": 2.14, "centre's_neighbours": [{"atoms": "Si6–O5", "group": "OH(Si), which leaves", "length_ang": 3.624, "bond_order": 0, "charge": -0.87, "hydrogen_bonds_accepted": 1}, {"atoms": "Si6–F7", "group": "F", "length_ang": 1.584, "bond_order": 0.67, "charge": -0.56, "hydrogen_bonds_accepted": 0}, {"atoms": "Si6–F8", "group": "F", "length_ang": 1.584, "bond_order": 0.66, "charge": -0.57, "hydrogen_bonds_accepted": 0}, {"atoms": "Si6–F9", "group": "F", "length_ang": 1.584, "bond_order": 0.67, "charge": -0.57, "hydrogen_bonds_accepted": 0}, {"atoms": "Si6–O11", "group": "OH", "length_ang": 1.598, "bond_order": 0.81, "charge": -0.9, "hydrogen_bonds_accepted": 1}]}], "barrier": {"range_over_the_methods_kJ_per_mol": 26.9, "that_range_as_percent_of_ωB97M-V's_barrier": 40, "by_ωB97M-V_it_runs": "from the separate reactants to saddle 4", "its_parts_by_ωB97M-V_kJ_per_mol": {"energy_in_a_vacuum": -5.1, "the_continuum": -2.6, "zero_point_energy": 12.1, "thermal_enthalpy": -6.2, "minus_T_times_entropy": 69.0}, "the_same_rise_by_the_structures'_B3LYP-D4_kJ_per_mol": 61.5}, "rates": [{"celsius": 25, "barrier_by_ωB97M-V_kJ_per_mol": 67.1, "log10_of_the_rate_per_second_with_1_mol_per_L_of_etchant": {"ωB97M-V": 1.0, "PBE0-D3(BJ)": 0.9, "r²SCAN-D4": 1.9, "LC-ωPBE-D3(BJ)": 0.1, "ωB97M-V in C-PCM": -2.8}, "log10_of_the_dilute_rate_constant_from_the_separate_reactants_by_ωB97M-V_L_per_mol_s": 1.0}, {"celsius": 80, "barrier_by_ωB97M-V_kJ_per_mol": 79.5, "log10_of_the_rate_per_second_with_1_mol_per_L_of_etchant": {"ωB97M-V": 1.1, "PBE0-D3(BJ)": 1.0, "r²SCAN-D4": 1.8, "LC-ωPBE-D3(BJ)": 0.3, "ωB97M-V in C-PCM": -2.2}}, {"celsius": 160, "barrier_by_ωB97M-V_kJ_per_mol": 97.3, "log10_of_the_rate_per_second_with_1_mol_per_L_of_etchant": {"ωB97M-V": 1.2, "PBE0-D3(BJ)": 1.1, "r²SCAN-D4": 1.8, "LC-ωPBE-D3(BJ)": 0.6, "ωB97M-V in C-PCM": -1.6}}], "another_path": {"mechanism": "associative: the centre takes a new group, and the bond breaks afterwards", "points": ["the reactants' complex", "saddle 1", "intermediate 1", "saddle 2", "intermediate 2", {"point": "saddle 5", "what": "Between the two ends of its descents, Si6–O5 breaks and H17 moves from O10 to O5.", "unstable_mode_per_cm": "59i", "that_mode_mostly_changes": ["O5–Si6"], "free_energy_at_25_C_kJ_per_mol": {"ωB97M-V": 71.8, "PBE0-D3(BJ)": 73.2, "r²SCAN-D4": 67.9, "LC-ωPBE-D3(BJ)": 78.0, "ωB97M-V in C-PCM": 80.3}, "energy_without_thermal_terms_by_ωB97M-V_kJ_per_mol": -5.1, "centre": "Si6", "centre's_charge": 2.12, "centre's_neighbours": [{"atoms": "Si6–O5", "group": "OH(Si), which leaves", "length_ang": 2.503, "bond_order": 0.13, "charge": -0.91, "hydrogen_bonds_accepted": 0}, {"atoms": "Si6–F7", "group": "F", "length_ang": 1.588, "bond_order": 0.65, "charge": -0.56, "hydrogen_bonds_accepted": 0, "angle_from_the_leaving_atom": 76}, {"atoms": "Si6–F8", "group": "F", "length_ang": 1.583, "bond_order": 0.66, "charge": -0.56, "hydrogen_bonds_accepted": 0, "angle_from_the_leaving_atom": 76}, {"atoms": "Si6–F9", "group": "F", "length_ang": 1.603, "bond_order": 0.64, "charge": -0.58, "hydrogen_bonds_accepted": 0, "angle_from_the_leaving_atom": 176}, {"atoms": "Si6–O11", "group": "OH", "length_ang": 1.621, "bond_order": 0.75, "charge": -0.87, "hydrogen_bonds_accepted": 1, "angle_from_the_leaving_atom": 79}], "other_changing_bonds": [{"atoms": "O5–H17", "length_ang": 1.021, "bond_order": 0.65}, {"atoms": "O10–H17", "length_ang": 1.546, "bond_order": 0.18}]}, "the products' complex"], "barrier_at_25_C_kJ_per_mol": {"ωB97M-V": 71.8, "PBE0-D3(BJ)": 73.2, "r²SCAN-D4": 67.9, "LC-ωPBE-D3(BJ)": 78.0, "ωB97M-V in C-PCM": 80.3}}, "net_reaction": {"about": "That bond's reaction with the neutral reagent, between separate molecules in the continuum with no explicit water, each at 1 mol/L but for water, which is pure. Against eight measured equilibria, ωB97M-V's net reactions are 28 kJ/mol (109%) too favourable for the four in which HF replaces a borate's OH, and 6 (47%) off on average for the rest.", "smiles": "O + O[Si](O)(F)O[Si](F)(F)F >> O[Si](F)(F)F + O[Si](O)(O)F", "free_energy_at_25_C_kJ_per_mol": {"ωB97M-V": -4.3, "PBE0-D3(BJ)": -3.7, "r²SCAN-D4": -4.2, "LC-ωPBE-D3(BJ)": -2.7, "CCSD(T)": -1.4, "ωB97M-V in C-PCM": -3.3}, "energy_without_thermal_terms_by_ωB97M-V_kJ_per_mol": 13.5}, "other_saddles_or_held_points": {"about": "These are the structures' own B3LYP-D4 energies, with no thermal terms, above the reactants' complex. None is on the paths above.", "list": [{"between": ["an adduct", "an adduct"], "is_a_saddle": true, "energy_kJ_per_mol": 46.7, "changing_bonds_ang": ["O–H 1.15", "O–H 1.27"]}, {"between": ["the reactants' complex", "an adduct"], "is_a_saddle": true, "energy_kJ_per_mol": 52.8, "changing_bonds_ang": ["Si–O 1.90", "Si–O 2.78", "O–H 1.34", "O–H 1.10"]}, {"between": ["the products' complex", "an adduct"], "is_a_saddle": true, "energy_kJ_per_mol": 66.0, "changing_bonds_ang": ["O–Si 3.00", "O–H 1.33", "O–H 1.11"]}, {"between": ["intermediate 3", "intermediate 1"], "is_a_saddle": true, "energy_kJ_per_mol": 69.3, "changing_bonds_ang": ["O–H 1.28", "O–H 1.15"]}]}, "starts_in_the_search": 10516, "series": ["SiF₃ bound to another Si through O, in which what changes is the group that leaves", "SiF₃–OSi(OH)₂F with each etchant"], "structures_ang": {"the separate cluster": ["O -1.626 -0.254 -1.285", "Si -0.560 0.776 -0.657", "O 0.431 1.344 -1.794", "F -1.292 1.997 0.077", "O 0.223 -0.018 0.522", "Si 0.811 -1.156 1.448", "F -0.215 -2.343 1.649", "F 2.135 -1.773 0.841", "F 1.168 -0.588 2.879", "H -2.148 -0.030 -2.071", "H 1.074 2.046 -1.608"], "the reactants' complex": ["O -2.034 -0.900 -0.677", "Si -1.517 -1.108 0.834", "O -0.254 -2.093 1.005", "F -2.720 -1.764 1.662", "O -1.226 0.324 1.556", "Si -0.973 1.853 1.850", "F -0.389 2.665 0.623", "F -2.357 2.563 2.184", "F -0.071 2.100 3.126", "O 1.529 0.227 -1.260", "O -0.806 1.068 -2.082", "O 1.325 -2.379 -1.191", "O 1.693 0.798 1.223", "H -1.648 -0.179 -1.236", "H 0.341 -2.258 0.232", "H 2.417 1.409 1.438", "H 1.480 -0.784 -1.304", "H 0.648 0.590 -1.603", "H -0.929 1.073 -3.045", "H -1.024 1.967 -1.783", "H 2.164 -2.860 -1.094", "H 0.872 -2.789 -1.947", "H 1.865 0.002 1.752", "H 1.614 0.476 -0.264"], "saddle 1": ["O 1.364 -0.382 1.189", "Si 1.167 -1.687 0.236", "O 0.948 -3.079 1.026", "F 2.504 -1.742 -0.640", "O -0.078 -1.505 -0.764", "Si -1.519 -1.432 -1.461", "F -2.818 -1.634 -0.551", "F -1.706 -0.542 -2.774", "F -1.558 -2.880 -2.199", "O -1.579 0.575 -0.577", "O 0.486 2.122 -1.551", "O 2.292 1.817 0.071", "O -0.976 0.549 2.055", "H 0.545 -0.029 1.643", "H 1.553 -3.353 1.733", "H -2.410 1.047 -0.756", "H -1.459 0.602 0.412", "H -0.288 1.599 -1.223", "H 1.478 2.011 -0.653", "H 0.180 3.041 -1.626", "H 2.333 2.549 0.712", "H 2.022 0.987 0.575", "H -1.502 -0.043 2.617", "H -0.979 1.409 2.507"], "intermediate 1": ["O -1.144 -2.278 -2.338", "Si -0.928 -0.727 -1.944", "O -2.196 -0.227 -1.047", "F -0.841 0.151 -3.284", "O 0.357 -0.403 -1.045", "Si 1.964 -0.527 -0.769", "F 2.320 -1.279 -2.205", "F 2.512 -1.778 0.098", "F 2.903 0.742 -1.123", "O -1.671 0.841 1.307", "O -0.110 -0.914 2.435", "O 1.722 0.313 0.899", "O 0.225 2.539 0.750", "H -0.557 -2.727 -2.967", "H -3.115 -0.369 -1.325", "H -1.002 1.575 1.093", "H -1.143 0.124 1.798", "H -1.956 0.443 0.428", "H -0.028 -0.883 3.403", "H -0.297 -1.842 2.214", "H 1.293 1.212 0.846", "H 1.150 -0.203 1.533", "H 0.170 2.949 -0.131", "H 0.372 3.270 1.374"], "saddle 2": ["O 0.536 0.733 -2.434", "Si 1.402 0.889 -1.067", "O 2.283 -0.426 -0.668", "F 2.405 2.125 -1.242", "O 0.390 1.140 0.125", "Si -0.552 1.454 1.425", "F 0.098 1.623 2.904", "F -0.532 3.101 1.178", "F -2.172 1.413 1.310", "O -2.050 -0.162 -2.147", "O -1.788 -1.687 -0.232", "O -0.610 -0.370 1.719", "O 1.476 -1.604 1.604", "H 0.954 0.643 -3.305", "H 3.005 -0.765 -1.222", "H -2.625 0.587 -1.915", "H -1.906 -1.007 -1.077", "H -1.165 0.227 -2.344", "H -1.197 -2.414 -0.500", "H -1.336 -1.193 0.528", "H -1.093 -0.631 2.522", "H 0.490 -1.011 1.715", "H 2.069 -1.397 2.348", "H 1.917 -1.268 0.775"], "intermediate 2": ["O -2.214 -2.479 -1.468", "Si -1.774 -0.935 -1.246", "O -0.517 -0.466 -2.183", "F -3.056 -0.078 -1.678", "O -1.383 -0.545 0.260", "Si -0.553 -1.120 1.574", "F -0.338 0.503 2.128", "F -0.722 -2.733 1.082", "F -1.378 -1.434 2.938", "O -0.502 2.474 0.514", "O 2.635 0.478 0.488", "O 1.122 -1.250 1.527", "O 1.051 1.536 -1.255", "H -1.787 -3.148 -0.907", "H -0.490 -0.682 -3.128", "H -0.478 1.732 1.198", "H -0.147 3.283 0.927", "H 2.896 1.159 1.136", "H 1.414 2.119 -1.942", "H 2.070 0.929 -0.237", "H 1.453 -2.127 1.271", "H 2.026 -0.219 0.968", "H 0.133 2.184 -0.256", "H 0.538 0.818 -1.712"], "saddle 3": ["O 0.790 0.154 2.194", "Si -0.679 -0.284 1.699", "O -1.769 0.912 1.605", "F -1.168 -1.387 2.751", "O -0.715 -0.936 0.187", "Si 0.302 -2.268 -0.556", "F 0.743 -2.684 0.951", "F 1.225 -3.491 -1.210", "F -1.066 -2.891 -1.162", "O 0.881 1.434 -1.455", "O 1.105 -1.085 -1.411", "O 1.868 2.227 0.777", "O -2.201 0.059 -1.438", "H 1.238 0.910 1.742", "H -1.899 1.521 2.349", "H -1.481 -0.432 -0.603", "H 1.270 1.800 -0.576", "H 0.948 0.401 -1.436", "H -2.966 -0.521 -1.606", "H 1.794 -1.395 -2.021", "H 2.839 2.276 0.754", "H 1.567 3.105 1.069", "H -0.064 1.674 -1.493", "H -2.563 0.903 -1.114"], "intermediate 3": ["O 2.142 0.581 0.758", "Si 0.784 0.894 1.548", "O 0.828 2.286 2.352", "F 0.476 -0.222 2.651", "O -0.558 0.768 0.548", "Si -1.008 1.860 -0.961", "F 0.242 2.763 -0.466", "F -1.357 2.867 -2.219", "F -2.435 2.077 -0.244", "O -0.227 -1.911 -1.174", "O -0.759 0.516 -1.889", "O -1.880 -1.419 0.856", "O 2.252 -1.852 -0.434", "H 2.252 -0.285 0.286", "H 1.068 3.114 1.908", "H -1.162 -0.044 0.710", "H -0.813 -1.977 -0.367", "H 0.748 -1.946 -0.872", "H 2.508 -2.545 0.199", "H -0.912 0.624 -2.842", "H -2.822 -1.418 0.613", "H -1.832 -1.814 1.743", "H -0.398 -0.970 -1.521", "H 2.864 -1.946 -1.184"], "saddle 4": ["O -0.892 -0.826 3.159", "Si -0.609 0.148 1.904", "O 0.862 0.862 1.939", "F -1.747 1.269 2.005", "O -0.719 -0.560 0.450", "Si 0.525 -2.480 -0.347", "F 0.898 -2.416 1.198", "F 1.309 -3.807 -0.801", "F -0.977 -2.908 -0.621", "O 0.092 2.555 -1.617", "O 1.152 -1.313 -1.284", "O 1.841 1.176 -0.514", "O -1.916 0.680 -1.524", "H -0.295 -1.562 3.366", "H 1.227 1.255 2.748", "H -1.211 -0.109 -0.302", "H -0.145 3.337 -1.093", "H 1.112 1.806 -0.980", "H -1.977 0.151 -2.338", "H 1.732 -1.598 -2.012", "H 1.659 0.254 -0.849", "H 1.611 1.147 0.459", "H -0.708 1.973 -1.615", "H -2.824 0.966 -1.333"], "the products' complex": ["O -1.302 0.097 1.350", "Si -2.070 -0.279 -0.007", "O -1.858 -1.795 -0.563", "F -3.629 -0.029 0.258", "O -1.566 0.738 -1.184", "Si 0.810 2.864 0.539", "F -0.601 3.497 0.884", "F 1.368 2.189 1.860", "F 1.804 4.052 0.208", "O 1.920 -0.631 -0.487", "O 0.743 1.840 -0.685", "O 0.578 -2.254 -1.850", "O 1.076 -1.025 1.946", "H -0.143 1.474 -0.990", "H -2.202 -2.566 -0.084", "H -1.916 0.690 -2.088", "H 1.660 -0.824 0.475", "H 1.369 -1.294 -1.096", "H -0.444 -0.332 1.604", "H 1.047 -1.951 2.239", "H 0.521 -2.019 -2.790", "H -0.339 -2.184 -1.500", "H 1.597 0.289 -0.669", "H 1.576 -0.547 2.629"], "saddle 5": ["O -0.732 -1.443 1.503", "Si -1.163 -1.761 -0.048", "O -0.997 -3.314 -0.462", "F -2.732 -1.479 -0.207", "O -0.325 -0.731 -0.963", "Si 2.138 -0.810 -1.402", "F 1.824 -2.196 -0.695", "F 1.506 -0.693 -2.849", "F 3.699 -0.948 -1.737", "O -1.087 1.686 -1.370", "O 2.031 0.493 -0.444", "O 0.593 0.793 1.796", "O -1.093 2.647 1.260", "H -1.028 -1.991 2.248", "H -0.122 -3.732 -0.454", "H -0.771 3.549 1.422", "H -0.659 0.219 -1.136", "H -1.963 1.751 -1.782", "H 2.821 1.059 -0.371", "H 1.172 0.733 0.982", "H -0.079 1.554 1.630", "H 0.072 -0.072 1.816", "H -1.928 2.575 1.753", "H -1.177 2.112 -0.489"]}, "run_times": ["search by a learned potential (OrbMol-v2) plus a model of solvation (24 atoms): 782 s on 32 vCPUs (AMD EPYC).", "convergence of saddles, with the descents to their ends, by B3LYP-D4 in C-PCM water, in PySCF, 9 runs (24 atoms): 422 to 973 s each on 8 vCPUs (AMD EPYC, Intel Xeon).", "relaxation of the lowest candidates by B3LYP-D4 in C-PCM water, in PySCF, 5 runs (24 atoms): 340 to 1,115 s each on 8 vCPUs (AMD EPYC, Intel Xeon).", "vibrations by B3LYP-D4 in C-PCM water, in PySCF, 11 runs (11 to 24 atoms): 98 to 1,036 s each on 16 vCPUs (AMD EPYC, Intel Xeon).", "def2-TZVPD single points in PySCF, in four functionals in SMD water, and in ωB97M-V also in C-PCM and a vacuum, 18 runs (3 to 24 atoms): 18 to 1,117 s each on 4 vCPUs (AMD EPYC, Intel Xeon).", "search by a learned potential (OrbMol-v2) plus a model of solvation, 2 runs (11 to 13 atoms): 83 to 310 s each on 16 vCPUs (AMD EPYC).", "relaxation of the lowest candidates by B3LYP-D4 in C-PCM water, in PySCF, 5 runs (3 to 13 atoms): 16 to 410 s each on 4 vCPUs (AMD EPYC).", "vibrations by B3LYP-D4 in C-PCM water, in PySCF, 4 runs (3 to 13 atoms): 7 to 149 s each on 4 vCPUs (AMD EPYC, Intel Xeon).", "search by a learned potential (OrbMol-v2) plus a model of solvation, 3 runs (3 to 8 atoms): 10 to 142 s each on 4 vCPUs (AMD EPYC)."]}